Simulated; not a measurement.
{"formula": "CaNiO3", "space_group": "P6_3mc", "property": "lattice thermal conductivity", "of": {"temperature_K": 300}, "method": {"name": "harmonic phonons by finite displacements in r²SCAN+U", "program": "Our DFT code for the forces and phonopy 4.13 for the interpolation, with our own scripts for the force constants and sums", "known_error": "In our tests of r²SCAN, 11 of 136 crystals with a measured structure had an imaginary mode, and in 7 crystals whose lowest mode was at 20i to 73i cm⁻¹, VASP's lay within 9 cm⁻¹ of it."}, "notes": ["The remaining notes are on the crystal's structure and ground state.", "In a compound of low-spin Fe, Co or Ni without moments, the gap in r²SCAN+U can be too wide as well as too narrow."], "caution": "Some of these results are doubtful; see the notes after them.", "values": {"conductivity_W_per_m_K": null}, "structure": {"cell": {"a": 5.205, "c": 4.783}, "sites": [["Ca", "2b", "1/3", "2/3", 0], ["Ni", "2a", 0, 0, 0.1343], ["O", "6c", 0.1569, 0.8431, 0.3804]], "relaxed_in": "r²SCAN+U (U = 2.4 eV on Ni)", "starting_structure": "a calculated one from the Materials Project"}, "ground_state": {"method": "r²SCAN+U", "program": "our DFT code", "energy_above_hull_meV_per_atom": 66, "magnetic_order": "none"}, "notes_on_the_results": {"notes": ["No conductivity was calculated, since the Boltzmann equation needs every phonon to be real.", "There are imaginary modes at 2 of the 4 wavevectors that were calculated. The lowest calculated mode is 156i cm⁻¹ at Γ. It has 100% of its kinetic energy on O, and moves the atoms mostly perpendicular to c. O moves furthest. So the crystal would distort at 0 K, unless zero-point motion prevents it. Heat can make such a structure stable, which harmonic phonons can't show.", "The remaining notes are on the crystal's structure and ground state.", "The crystal's relaxation moved far from the starting structure.", "Another structure of this formula, one from our own calculations in space group P6_322, lies 55 meV per atom below the crystal."]}, "run_times": {"this_property": ["Our DFT code, r²SCAN+U single point, 9 runs (10 atoms, 288 k-points): 17 to 35 s each on 4 vCPUs (AMD EPYC), summing to 4.5 min.", "Our DFT code, r²SCAN+U single point, 22 runs (20 atoms, 144 k-points): 16 to 22 s each on 16 vCPUs (AMD EPYC), summing to 6.5 min.", "Our DFT code, r²SCAN+U DFPT permittivity and Born charges with their ground state (10 atoms, 150 k-points, 6×6×6 k-mesh for the field's response in a reduced basis, 800-point k-mesh for the sum of the electric susceptibility): 3.1 min on 4 vCPUs (AMD EPYC).", "phonopy, phonon spectrum and thermal properties from given force constants (10 atoms): 3 s on 4 vCPUs (Intel Xeon).", "phonopy, phonon density of states from given force constants (10 atoms): 3 s on 4 vCPUs (AMD EPYC).", "Together these used 2.2 vCPU-hours."]}}